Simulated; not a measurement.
{"formula": "RuBr3Cl", "space_group": "Cmcm", "property": "magnetic ground state among collinear orders", "method": {"name": "r²SCAN+rVV10", "program": "dft", "known_error": "On insulators without a U in our tests, it told rightly whether a magnet has a net moment or is an antiferromagnet in 124 of 135, missed measured ordered moments by 0.4 μB on average, and gave an order to 9 of 22 that really have none. Its competing phases and elements may have used any of our builds. Put on one zero, their energies agreed within 0.13 meV per atom in nine of ten, but about one magnetic run in fifty ended in another state."}, "notes": ["The moments are spins alone, and a site's is that within a sphere whose radius is about 0.4 of its atom's shortest bond. That holds only a third to three quarters of a 4d or 5d ion's spin.", "A label such as Br1 counts that element's sites, in the structure's order.", "Without a U, the gap in r²SCAN+rVV10 of a compound with moments on an open d shell can be several times too narrow."], "caution": "Some of these results are doubtful; see the notes after them.", "structure": {"cell": {"a": 8.76, "b": 8.086, "c": 7.417}, "sites": [["Ru", "4c", 0, 0.0015, 0.25], ["Br", "4c", 0, 0.2981, 0.25], ["Br", "8e", 0.1948, 0, 0], ["Cl", "4c", 0, 0.7205, 0.25]], "relaxed_in": "r²SCAN+rVV10", "starting_structure": "a calculated one from the Alexandria database"}, "values": {"magnetic_order": "antiferromagnetic", "kind_of_order_is_decided_in_this_method": true, "net_moment_μB_per_formula_unit": 0.0, "site_moments_μB": {"Ru": [1.19, -1.19], "Br1": [0.16, -0.16], "Cl": [0.15, -0.15]}, "list_of_orders": [{"order": "the ground state's order (spins opposed in half of the Ru–Ru pairs at 3.72 Å, all at 5.97 Å and half at 7.02 Å)", "energy_meV_per_magnetic_atom": -11.0}, {"order": "spins opposed in none of the Ru–Ru pairs at 3.72 Å, all at 5.97 Å and all at 7.02 Å", "energy_meV_per_magnetic_atom": -10.4}, {"order": "spins opposed in half of the Ru–Ru pairs at 3.72 Å, half at 5.97 Å and half at 7.02 Å", "energy_meV_per_magnetic_atom": -8.5}, {"order": "spins opposed in none of the Ru–Ru pairs at 3.72 Å, half at 5.97 Å and half at 7.02 Å", "energy_meV_per_magnetic_atom": -7.1}, {"order": "spins opposed in all of the Ru–Ru pairs at 3.72 Å, half at 5.97 Å and half at 7.02 Å", "energy_meV_per_magnetic_atom": -5.5}, {"order": "parallel spins", "energy_meV_per_magnetic_atom": 0}]}, "ground_state": {"method": "r²SCAN+rVV10", "program": "dft", "energy_above_hull_meV_per_atom": 0}, "notes_on_the_results": {"notes": ["By their coarse meshes of k-points, the list's energies can be several meV off.", "Spins are opposed in half of the Ru–Ru pairs at 3.71 Å.", "This is the lowest state found from 16 collinear starts. The list's distances and energies, per Ru, are from rougher runs with fewer k-points, on the structure relaxed from parallel spins. With the two compared states relaxed and with the full k-points, this state lies 11.6 meV per Ru below parallel spins. The list leaves out further states, from −5.0 up.", "In its magnetic order, a distortion shifts atoms by up to 0.01 Å, which is averaged out in the structure that is given.", "The ground state leaves out spin–orbit coupling, which is strong on Ru, and can change or remove the moments, and with them the order and any gap."]}}